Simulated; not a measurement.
{"formula": "Rb6Au3IBr2", "space_group": "C2/m", "property": "Bader charges", "method": {"name": "r²SCAN+rVV10, with Bader's analysis of the density", "program": "our DFT code", "known_error": "In our tests on over 100 crystals, our DFT code's and VASP's mean charges of an element differed by 0.01 e in the median, and by about 0.3 e at most, in perchlorates, where our DFT code's match a calculation with all the electrons."}, "notes": ["A Bader charge is not an oxidation state: in a salt it's usually smaller, and in an alloy it also counts how the atoms share the space.", "Our own script averages the atoms' charges, and gives any maximum of the density on a bond between two like atoms of a non-metal or metalloid to those atoms.", "The values leave out spin–orbit coupling.", "The remaining notes are on the crystal's structure and ground state.", "In our tests on compounds of Rh, Ir, Pd, Pt or Au with oxygen or a halogen, the gap in r²SCAN+rVV10 was typically 30 to 50% narrower than HSE06's, which may itself be too wide."], "values": {"mean_charges_e": {"Rb": 0.81, "Au": -0.79, "I": -0.8, "Br": -0.84}, "mean_basin_volumes_Å3": {"Rb": 29.7, "Au": 53.1, "I": 60.2, "Br": 49.7}}, "structure": {"cell": {"a": 21.398, "b": 4.886, "c": 9.842, "beta": 103.72}, "sites": [["Rb", "4i", 0.1673, 0, 0.0817], ["Rb", "4i", 0.1719, 0, 0.5893], ["Rb", "4i", 0.4972, 0, 0.2367], ["Au", "2a", 0, 0, 0], ["Au", "4i", 0.3364, 0, 0.6687], ["I", "2c", 0, 0, 0.5], ["Br", "4i", 0.3319, 0, 0.1644]], "relaxed_in": "r²SCAN+rVV10", "starting_structure": "a calculated one from the Alexandria database"}, "ground_state": {"method": "r²SCAN+rVV10", "program": "our DFT code", "energy_above_hull_meV_per_atom": 65, "magnetic_order": "none"}, "run_times": {"this_property": ["Our DFT code, r²SCAN+rVV10 single point with Bader charges (12 atoms, 96 k-points): 19 s on 16 vCPUs (Intel Xeon)."]}}